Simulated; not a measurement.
{"formula": "Cs3Pu4Br12", "space_group": "Im-3", "property": "Bader charges", "method": {"name": "r²SCAN+U (U = 1 eV on Pu), with Bader's analysis of the density", "program": "our DFT code", "known_error": "In our tests on over 100 crystals, our DFT code's and VASP's mean charges of an element differed by 0.01 e in the median, and by about 0.3 e at most, in perchlorates, where our DFT code's match a calculation with all the electrons."}, "notes": ["A Bader charge is not an oxidation state: in a salt it's usually smaller, and in an alloy it also counts how the atoms share the space.", "Our own script averages the atoms' charges, and gives any maximum of the density on a bond between two like atoms of a non-metal or metalloid to those atoms.", "Electrons between the atoms, as in an electride, count as an atom's unless the density has a maximum there.", "The values leave out spin–orbit coupling.", "The remaining notes are on the crystal's structure and ground state.", "In our tests, r²SCAN+U put plutonium's dihalides, Pu₂Cl₅ and Pu₂Br₅ 40 to 110 meV per atom below mixtures of the metal and the trihalide. That is doubtful, since a study of the phase diagram of Pu and PuCl₃ found no lower chloride (Los Alamos report LADC-5728).", "The ground state's moments on plutonium are the spins alone, without the orbital moments that spin–orbit coupling brings. The real moments on plutonium, and their order, may be quite different, and in many such metals they vanish.", "r²SCAN+U can choose the wrong magnetic order, or give one to a crystal that really has none."], "caution": "The crystal's structure or ground state is in some doubt; see the notes after the results.", "structure": {"cell": {"a": 11.773}, "sites": [["Cs", "6b", 0, 0.5, 0.5], ["Pu", "8c", 0.25, 0.25, 0.25], ["Br", "24g", 0, 0.2326, 0.2845]], "relaxed_in": "r²SCAN+U (U = 1 eV on Pu)", "starting_structure": "a calculated one from the Alexandria database"}, "values": {"mean_charges_e": {"Cs": 0.88, "Pu": 1.64, "Br": -0.77}, "mean_basin_volumes_Å3": {"Cs": 42.8, "Pu": 24.3, "Br": 43.5}}, "ground_state": {"method": "r²SCAN+U", "program": "our DFT code", "energy_above_hull_meV_per_atom": 2, "magnetic_order": "ferromagnetic"}, "notes_on_the_results": {"notes": ["The basins leave out 8% of the cell, where the density is under 0.001 electrons per bohr³.", "The remaining notes are on the crystal's structure and ground state.", "The lowest calculated mixture of competing phases rests on the fitted energy of Pu, with which that metal's compounds can be off by 1 eV for each of its atoms. Alloys and other metal-rich compounds of Pu are left out in r²SCAN+U, and one of them might lower the mixture.", "The crystal comes out as a metal with its U, which suits insulators: a U favours moments, and an order of charges or orbitals that would open a gap can be missed.", "Spin–orbit coupling takes the ground state's density of states at the Fermi level from 0.67 to 0.85 per eV per atom. So large a change may come from a sharp peak, and is then unreliable."]}, "run_times": {"this_property": ["Our DFT code, r²SCAN+U single point with Bader charges (19 atoms, 108 k-points, spin-polarised): 3.0 min on 16 vCPUs (Intel Xeon)."]}}